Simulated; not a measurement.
{"formula": "CsCoF3", "space_group": "C2/m", "property": "orbital make-up of the electronic states", "method": {"name": "r²SCAN+U (U = 2.3 eV on Co), with Löwdin's projections of the states", "program": "our DFT code", "known_error": "In our tests on eleven compounds of Cr to Ni, VASP's U, which acts on other orbitals than our DFT code's, gave the d states 1 to 9 points more of the valence edge, in one made the lowest empty state another band's, and moved the d states' centre up by up to 0.4 eV and the anion's p down by up to 0.6 in the five where those were compared, while another choice of orbitals often changes a share by 10 to 60% of itself."}, "notes": ["Our DFT code projects the states on free atoms' orbitals, made orthogonal by Löwdin's method, and our own script averages over energy, so counts and shares are approximate.", "A shell's centre is the mean energy of the middle 80% of its filled states, over all its element's atoms, and its marks are the means around their 10% and 90% points. Its count includes its share of the bonds, so a formally empty shell has one too.", "What a shell has below the lowest energy that is counted, as in the 2s bands of N, O and F, is left out, so its count can be short.", "Energies are from the valence-band top, and states are counted down to −12 eV, or −17 for Cs 5p. A shell may have gaps between its marks, so its centre is a mean and needn't be a level. Weight in a distant band can pull a mark far out, and the centre too.", "The U lowers the filled states of the shell that it acts on and raises the empty ones, so these figures depend on its size.", "The shares of the highest filled and the lowest empty state are means over any states that are degenerate with them. Those within 0.3 eV can differ, since a flatter band nearby can outweigh that state.", "The rest of the states lies in shells that aren't named, such as most elements' outer s, or in no orbital, as between the atoms. Most metals' empty p shells aren't projected on, so their neighbours' counts and shares take in part of that weight.", "The empty d shell of Cs isn't projected on, so the other atoms' shares take in part of that weight.", "These states are calculated without spin–orbit coupling, which would split Cs 5p.", "The remaining notes are on the crystal's structure and ground state.", "In our tests on five chlorides and bromides, the gap in r²SCAN with a U was up to 1.5 eV too narrow. We have tested no fluoride, whose gap may be several eV too narrow.", "r²SCAN+U can choose the wrong magnetic order, or give one to a crystal that really has none.", "With a U, an order of the d orbitals can distort a crystal far more than it really does."], "caution": "The crystal's structure or ground state is in some doubt; see the notes after the results.", "structure": {"cell": {"a": 10.745, "b": 6.199, "c": 8.303, "beta": 115.33}, "sites": [["Cs", "2a", 0, 0, 0], ["Cs", "4i", 0.2129, 0, 0.64], ["Co", "2d", 0, 0.5, 0.5], ["Co", "4i", 0.3774, 0, 0.1335], ["F", "2b", 0, 0.5, 0], ["F", "4e", 0.25, 0.25, 0], ["F", "4i", 0.2964, 0, 0.3203], ["F", "8j", 0.0114, 0.2841, 0.3215]], "relaxed_in": "r²SCAN+U (U = 2.3 eV on Co)", "starting_structure": "a measured one from the Crystallography Open Database"}, "values": {"filled_shells": {"Cs 5p": {"electrons_per_atom": 6.0, "centre_eV": -6.31, "lower_mark_eV": -6.8, "upper_mark_eV": -4.5}, "Co 3d": {"electrons_per_atom": 7.1, "centre_eV": -2.25, "lower_mark_eV": -5.2, "upper_mark_eV": -0.1}, "F 2p": {"electrons_per_atom": 5.8, "centre_eV": -3.42, "lower_mark_eV": -5.4, "upper_mark_eV": -1.8}}, "shares_within_0.3_eV_of_the_valence_band_top_percent": {"Co 3d": 84, "F 2p": 15, "the rest": 1}, "shares_within_0.3_eV_of_the_conduction_band_bottom_percent": {"Co 3d": 96, "F 2p": 3, "the rest": 1}, "shares_of_the_highest_filled_state_percent": {"Co 3d": 80, "F 2p": 19}, "shares_of_the_lowest_empty_state_percent": {"Co 3d": 95, "F 2p": 4, "the rest": 1}}, "ground_state": {"method": "r²SCAN+U", "program": "our DFT code", "energy_above_hull_meV_per_atom": 0, "magnetic_order": "antiferromagnetic"}, "notes_on_the_results": {"notes": ["The highest energy at which Cs 5p holds most of the states is −5.98 eV, and the next band begins 0.20 eV above that.", "The remaining notes are on the crystal's structure and ground state.", "The crystal's structure is within 0.1 Å of space group R-3m.", "The crystal's relaxation began in space group R-3m with 15 atoms in the primitive cell, and didn't keep that symmetry.", "The electrons with a U may settle in several states, and this is the lowest that a search found in this cell."]}, "run_times": {"this_property": ["Our DFT code, r²SCAN+U single point with density of states (30 atoms, 5×5×5 k-mesh, 11×11×11 k-mesh for the density of states, spin-polarised): 4.3 min on 16 vCPUs (AMD EPYC)."]}}